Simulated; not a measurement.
{"formula": "V6O11F", "space_group": "P1", "property": "effective masses", "method": {"name": "r²SCAN+U without spin–orbit coupling or phonons, as the bare bands' conductivity masses, averaged over each edge's carriers at 300 K", "program": "The DFT code and BoltzTraP2 26.3.1"}, "notes": ["A carrier's mass is the harmonic mean over directions.", "The distance to the next band is the least at one k-point, among the states within 0.1 eV of the edge.", "The moments are held in their order, which a real crystal may have lost at 300 K. Another order, even of nearly the same energy, can halve or double a heavy mass.", "Values are capped at 50 mₑ. A heavier mass is only rough, and the interpolation's noise can make it far too light.", "The calculated cell is nearly 6 copies of a smaller one. That folds the bands, so the next band can be the same one, brought from another wavevector.", "These masses can depend strongly on the U, and with the same U two codes differed by a quarter in one of our tests. Real carriers in such a crystal may hop as small polarons, which are left out.", "The remaining notes are on the crystal's structure and ground state.", "In our tests on oxides, the gap in r²SCAN with a U missed measured ones by 0.5 eV on average, and was about as often too wide as too narrow.", "r²SCAN+U can choose the wrong magnetic order, or give one to a crystal that really has none."], "caution": "Some of these results are doubtful; see the notes after them.", "values": {"electron_mass_mₑ": 2.3, "electron_masses_by_direction_mₑ": {"at 2° from b": 1.0, "at 3° from the normal to the bc plane": 3.4, "at 3° from the normal to the ab plane": 37}, "electron_density_of_states_mass_mₑ": 3.2, "effective_density_of_conduction_states_at_300_K_per_cm3": 1.5e+20, "distance_to_the_next_conduction_band_of_its_spin_eV": 0.01, "hole_mass_mₑ": 3.3, "hole_masses_by_direction_mₑ": {"at 20° from [1−10]": 1.9, "at 9° from [110]": 2.6, "normal to the ab plane": "over 50"}, "hole_density_of_states_mass_mₑ": 3.2, "effective_density_of_valence_states_at_300_K_per_cm3": 1.4e+20, "distance_to_the_next_valence_band_of_its_spin_eV": 0.4}, "structure": {"cell": {"a": 4.498, "b": 5.392, "c": 7.488, "alpha": 86.65, "beta": 88.87, "gamma": 88.62}, "sites": [["V", "1a", 0, 0, 0], ["V", "1a", 0.0399, 0.6942, 0.3515], ["V", "1a", 0.0587, 0.3705, 0.6888], ["V", "1a", 0.5145, 0.191, 0.3235], ["V", "1a", 0.5199, 0.8444, 0.6759], ["V", "1a", 0.5252, 0.5064, 0.025], ["O", "1a", 0.2267, 0.7171, 0.1027], ["O", "1a", 0.2293, 0.3707, 0.448], ["O", "1a", 0.2124, 0.0518, 0.7769], ["O", "1a", 0.317, 0.2164, 0.1085], ["O", "1a", 0.3196, 0.8753, 0.4381], ["O", "1a", 0.3254, 0.5494, 0.7788], ["O", "1a", 0.7247, 0.8179, 0.9143], ["O", "1a", 0.7273, 0.4779, 0.2417], ["O", "1a", 0.8167, 0.9783, 0.2506], ["O", "1a", 0.8283, 0.6403, 0.5734], ["O", "1a", 0.8161, 0.3203, 0.9043], ["F", "1a", 0.7237, 0.1499, 0.5741]], "relaxed_in": "r²SCAN+U (U = 1 eV on V)", "starting_structure": "a calculated one from the Alexandria database"}, "ground_state": {"method": "r²SCAN+U", "program": "dft", "energy_above_hull_meV_per_atom": 7, "magnetic_order": "antiferromagnetic", "kind_of_order_is_decided_in_this_method": false}, "notes_on_the_results": {"notes": ["Holes: 1.93 mₑ at 20° from [1−10], 2.60 at 9° from [110] and over 12000 normal to the ab plane, with a harmonic mean of 3.33. Their density-of-states mass, with all bands and valleys, is 3.20 mₑ. At the edge's own wavevector, the next band of its spin lies 0.52 eV lower. Among the states within 0.1 eV of the edge, that vertical distance falls to about 0.40 eV.", "The gap of these bands, 0.38 eV, is well under HSE06's, 1.44, but HSE06 can overstate the gaps of such compounds, so either may be the nearer.", "The real crystal may be a metal, without these band edges."], "on_the_method": {"known_error": "We have no test on magnets or on bands as narrow as its holes', whose masses depend strongly on the functional and the U, and whose real carriers often hop as small polarons."}}, "run_times": {"this_property": ["r²SCAN+U single point with band energies, 5 runs (36 atoms, 112 k-points, spin-polarised): from 90 s (bands at 82 k-points) to 5.2 min (bands at 303 k-points) on 16 vCPUs (AMD EPYC), summing to 20 min.", "BoltzTraP2, band interpolation and Boltzmann transport (36 atoms, 14 bands, 605 irreducible k-points): 8 s on 4 vCPUs (Intel Xeon).", "Together these used 5.4 vCPU-hours."]}}